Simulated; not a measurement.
{"formula": "K4P2S6", "space_group": "P2_1/c", "property": "spin–orbit splittings at the band edges", "method": {"name": "r²SCAN with spin–orbit coupling", "program": "our DFT code", "known_error": "In our tests on 11 semiconductors with no atom heavier than tellurium, r²SCAN's split-off energies were typically 5% under the measured ones (in Carrier and Wei, arXiv:cond-mat/0403409), while its gaps are usually too narrow, and its spin splittings have had only one test against measurement (Sakano et al., arXiv:1205.3005)."}, "notes": ["The bands, and so the gap, were made self-consistent with spin–orbit coupling, with no atom moved.", "The crystal has an inversion, which with time reversal keeps every level twofold, so no band's spins are split.", "Coordinates of k are in the reciprocal axes of the conventional cell.", "The remaining notes are on the crystal's structure and ground state.", "The gap in r²SCAN+rVV10 is typically 20 to 30% too narrow, by our tests."], "values": {"r²SCAN_gap_without_the_coupling_eV": 3.41, "r²SCAN_gap_with_the_coupling_eV": 3.41, "valence_top_at": "near k = (0.17, 0, −0.5)", "conduction_bottom_at": "near k = (0.04, 0, −0.29)", "valence_spin_splitting_meV": 0, "valence_spin_splitting_coefficient_α_eV_Å": 0, "conduction_spin_splitting_meV": 0, "conduction_spin_splitting_coefficient_α_eV_Å": 0}, "structure": {"cell": {"a": 13.067, "b": 11.826, "c": 8.361, "beta": 91.32}, "sites": [["K", "4e", 0.0651, 0.1935, 0.3627], ["K", "4e", 0.2078, 0.6175, 0.7733], ["K", "4e", 0.3253, 0.57, 0.339], ["K", "4e", 0.4055, 0.236, 0.2266], ["P", "4e", 0.0709, 0.5032, 0.4245], ["P", "4e", 0.4279, 0.5329, 0.9377], ["S", "4e", 0.0319, 0.0515, 0.7038], ["S", "4e", 0.1094, 0.6699, 0.4295], ["S", "4e", 0.1781, 0.0962, 0.0362], ["S", "4e", 0.3126, 0.0719, 0.5015], ["S", "4e", 0.4079, 0.6928, 0.0204], ["S", "4e", 0.4536, 0.531, 0.6994]], "relaxed_in": "r²SCAN+rVV10", "starting_structure": "a calculated one from the Materials Project"}, "ground_state": {"method": "r²SCAN+rVV10", "program": "our DFT code", "energy_above_hull_meV_per_atom": 0, "magnetic_order": "none"}, "notes_on_the_results": {"notes": ["Without the coupling, neither edge is a threefold level that lies clear of the other bands, so no split-off energy is given.", "The remaining notes are on the crystal's structure and ground state.", "An estimate puts this formula's other structure higher. It rests on a stored DFT result in ABINIT's r²SCAN, shifted by a fit to the scale of our DFT code's r²SCAN+rVV10. Only the shift depends on a structure that a learned potential relaxed."]}, "run_times": {"this_property": ["Our DFT code, r²SCAN single point, 2 runs (48 atoms): 11 s (12 k-points) and 19 s (36 k-points) on 16 vCPUs (AMD EPYC).", "Our DFT code, r²SCAN single point with band energies, 3 runs (48 atoms, 12 k-points): from 23 s (bands at 27 k-points) to 46 s (bands at 57 k-points) on 16 vCPUs (AMD EPYC), summing to 1.7 min.", "Our DFT code, r²SCAN+SOC single point with band energies (48 atoms, 12 k-points, with a search for the band edges over many further k-points): 63 s on 16 vCPUs (AMD EPYC).", "Together these used 52 vCPU-minutes."]}}